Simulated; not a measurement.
{"formula": "Sr2CaP4", "space_group": "Fdd2", "property": "dielectric response", "method": {"name": "r²SCAN perturbation theory for the field, and r²SCAN+rVV10 finite displacements for the vibrations, at 0 K", "program": "dft", "known_error": "In our tests against measurements, in r²SCAN, electronic permittivities of main-group and closed-shell compounds were typically 4% too high (65 crystals), and static ones under 20 were 4% off (85, mostly measured at room temperature)."}, "notes": ["In our tests on crystals that have gaps under 1.5 eV and no Pb or Bi, the electronic permittivity was up to 40% off.", "The indices and the reflectance, at normal incidence, hold well below the gap and above the vibrations, and the polarisability is by Clausius and Mossotti's relation. A single permittivity is a mean over directions, and the single index and the reflectance follow from the mean electronic permittivity. The principal indices are listed lowest first, and the birefringence is their spread.", "Tensors have x along a and y in the plane of a and b, and a Born tensor is that of the atom at its site's listed position, with a row for each direction of the field. An element's sites are numbered in the structure's order.", "The listed frequencies are harmonic, at Γ and transverse, with each degenerate set given once. Stability away from Γ wasn't calculated.", "The static permittivity is for a cell that keeps its shape, so it leaves out any part from a piezoelectric strain."], "caution": "Some of these results are doubtful; see the notes after them.", "structure": {"cell": {"a": 14.197, "b": 17.255, "c": 5.632}, "sites": [["Sr", "16b", 0.0023, 0.1688, 0], ["Ca", "8a", 0, 0, 0.4885], ["P", "16b", 0.0799, 0.4991, 0.4914], ["P", "16b", 0.0958, 0.1724, 0.5006]], "relaxed_in": "r²SCAN+rVV10", "starting_structure": "a calculated one, made by putting other elements into a structure from the Materials Project or the Crystallography Open Database and relaxing it with the learned potential PET-OMat"}, "values": {"static_permittivity": 15.8, "electronic_permittivity": 8.52, "ionic_permittivity": 7.26, "refractive_index": 2.92, "principal_refractive_indices": [2.795, 2.876, 3.081], "birefringence": 0.286, "reflectance_below_the_gap": 0.24, "electronic_polarisability_Å3_per_formula_unit": 29.4, "static_permittivity_tensor": [[17.6, 0, 0], [0, 16.9, 0], [0, 0, 12.9]], "electronic_permittivity_tensor": [[9.49, 0, 0], [0, 8.27, 0], [0, 0, 7.81]], "born_charges_e": [{"site": "Sr", "mean": 2.4, "tensor": [[2.57, -0.17, 0.27], [0.38, 2.45, -0.29], [0.2, -0.32, 2.17]]}, {"site": "Ca", "mean": 2.18, "tensor": [[1.56, 0.9, 0], [0.34, 2.13, 0], [0, 0, 2.86]]}, {"site": "P1", "mean": -0.95, "tensor": [[-0.64, -0.8, 0.66], [-0.24, -1.02, -0.75], [0.55, -0.46, -1.19]]}, {"site": "P2", "mean": -2.54, "tensor": [[-2.71, -0.51, 0.88], [-0.38, -2.5, 0.56], [0.21, 0.02, -2.4]]}], "infrared_active_frequencies_cm-1": [87, 88, 100, 103, 107, 120, 123, 124, 140, 142, 146, 163, 166, 190, 192, 193, 196, 211, 214, 228, 235, 237, 254, 258, 260, 350, 394, 401, 407], "permittivity_that_each_adds": [0.76, 1.26, 0.01, 0.01, 0.01, 0.08, 0.08, 0.26, 0.28, 0.37, 0.6, 0.02, 0.08, 0.38, 0.04, 0.79, 0.0, 0.45, 0.01, 1.15, 0.29, 0.05, 0.01, 0.0, 0.0, 0.01, 0.07, 0.14, 0.04], "other_optical_frequencies_cm-1": [79, 110, 137, 160, 205, 207, 231, 251, 348, 404], "highest_polar_longitudinal_frequency_cm-1": 411}, "ground_state": {"method": "r²SCAN+rVV10", "program": "dft", "energy_above_hull_meV_per_atom": 14, "magnetic_order": "none"}, "notes_on_the_results": {"notes": ["The least direct gap is only 1.19 eV in r²SCAN+rVV10, whose gaps are usually too narrow, so the electronic permittivity and the figures that grow with it may be too large. In our tests r²SCAN's ε∞ was 7% above measurement in GaAs, but 29% in Cu₂O, whose band edge has d states.", "Of the 7.26 that the ions add to the mean permittivity, 1.26 comes from the vibration at 88 cm⁻¹ (kinetic energy 61% Ca, 27% Sr and 13% P), 1.15 from that at 228 cm⁻¹ (50% P and 45% Ca) and 0.79 from that at 193 cm⁻¹ (62% P and 37% Sr). The lowest vibration that adds 0.1 or more is at 87 cm⁻¹ (82% Ca and 13% Sr), and adds 0.76. The polar vibrations' mean frequency, weighted by what each adds and taken over inverse squares, is 130 cm⁻¹.", "The lowest optical vibration's kinetic energy is 73% Sr and 24% P, and the highest one's 99% P.", "The remaining notes are on the crystal's structure and ground state.", "At its size, the gap in r²SCAN+rVV10 is typically 20 to 40% too narrow, by our tests, and can be under half the real one."]}, "run_times": {"this_property": ["r²SCAN+rVV10 finite-difference Γ-point phonons with their ground state (14 atoms, 81 k-points): 2.4 min on 16 vCPUs (AMD EPYC).", "r²SCAN DFPT permittivity and Born charges with their ground state (14 atoms, 81 k-points, further k-points of its own for the field's response): 29 s on 16 vCPUs (AMD EPYC).", "Together these used 46 vCPU-minutes."]}}